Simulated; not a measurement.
{"material": "amorphous SiO₂/largely crystalline HfO₂ with an oxide layer of 50% Dy and 50% Mg", "family": "dipole layers between amorphous silica and largely crystalline hafnia", "design": {"dopant": "Mg", "codopant": "Dy", "share": 50}, "added_cations_1e14_per_cm2": {"Dy": 3.63, "Mg": 3.63}, "method": "Learned potentials made this structure. NEP89 quenched the two films, and PET-MAD relaxed them, and then, with every mass set to 25 u, melted the middle of the stack at 5000 K, held it at 3200 K for 4.5 ps, cooled it to 1400 K in 9 ps and then to 100 K, and relaxed it. r²SCAN in our DFT code at 500 eV (PAW, Γ point, dipole correction) then relaxed it for up to 12 steps, towards 0.12 eV/Å. Atoms tagged 0 stayed where the potentials put them, and those tagged 2 moved as one body. The undoped stacks' and crystalline oxides' values were calculated beforehand in our DFT code, with the same PAW files. A threshold shift is the vacuum step of a blank, which is the same stack with a layer of HfO₂, less this stack's. The learned potential is poor for open 4f shells, so it melted Y in place of Dy, and only the DFT relaxation tells the two apart. There Dy is trivalent, with its 4f electrons held in the core, so their levels are left out of the gap.", "check_against_measurements": "This method missed its check: for six elements, differences between mean shifts were 0.32 V off, where 0.25 was allowed and predicting no change gives 0.44. That supports a large change's direction, and not its size. The other quantities are unchecked. Measured with Dy alone, in other stacks: about −0.25 V from a 1 nm cap, of which an unknown share reached the interface (Van Elshocht et al., Journal of Vacuum Science and Technology B 27, 209, 2009).", "limits": "There is no silicon channel, gate metal or fixed charge, and the layer was put at the interface by hand. The potentials have no explicit long-range electrostatics. PET-MAD's energies favour large dipoles more than r²SCAN's do, so it probably exaggerates differences between layers. The slab's free faces can set its gap. The melt's height is fixed by an assumed volume for each oxide, which the added thickness mostly repeats.", "note": "This is one small glass. Its step scatters from glass to glass by 0.6 to 1.2 V, depending on the layer, so only the mean of many is a prediction. A state's shares are as our DFT code divides it among the atoms, and another division would give other shares.", "caution": "Some of these results are doubtful; see the notes after them.", "zero_of_the_shifts": "The blank only adds HfO₂ to HfO₂, which should shift nothing, yet its vacuum step lies 0.26 ± 0.05 V from that of the stack with no layer, for an unknown cause. So the zero of these shifts is unsure by about that much, and those from the blank were mostly more negative than the measured ones.", "threshold_shift_of_all_cells_V": {"mean": -0.388, "standard_error": 0.078, "cells": 128, "mean_from_the_stack_with_no_layer": -0.124}, "r2SCAN": {"vacuum_step_hafnia_less_silica_eV": -2.164, "slab_gap_eV": 3.557, "highest_filled_state_shares": {"Si": 0.04, "O": 0.95, "Hf": 0.0, "Dy": 0.0, "Mg": 0.01}, "lowest_empty_state_shares": {"Si": 0.0, "O": 0.39, "Hf": 0.61, "Dy": 0.0, "Mg": 0.0}, "threshold_shift_V": 0.323, "largest_force_left_eV_per_angstrom": 0.086, "dopants": {"Dy": {"effective_coordination_number": 5.6, "oxygen_bond_angstrom": 2.288, "share_of_its_oxygens_on_Si": 0.6, "share_of_its_oxygens_on_Hf": 0.55}, "Mg": {"effective_coordination_number": 4.19, "oxygen_bond_angstrom": 2.017, "share_of_its_oxygens_on_Si": 0.94, "share_of_its_oxygens_on_Hf": 0.25}}, "Si_O_Si_bridges": 39, "oxygens_on_one_Si": 19, "O_O_bonds": 0}, "structure_from_the_learned_potentials": {"cell_angstrom": [10.5, 10.5, 29.0], "elements": "Si O O O O Si Si O O O Si O Si O O Si Si O Si Si O O O O O O O Si O O Si O O O O O O O Si O Si Si O O Si O Si O O O O Si O O O O Si O O O Si O O Si O O Si O O Si Si Si O O O O Hf O O Hf Hf O O O O O Hf O O O O O Hf O O O Hf O O O O O O Hf O O Hf Hf Hf O O O O O Hf O O Hf Hf Hf O O Hf O O Hf O O O O Hf Hf O O Hf O Hf O Hf Hf O Hf Hf O O O O Dy O Mg Mg O Dy Mg O O O Dy O Mg Dy O", "tags": "111110100100100011010101010011010011110010011010100100100001111001011011112111211211121112121122212211112122121221111112222221212122112222122222111111111111111111", "positions_angstrom": [[6.578, 4.08, 11.917], [9.155, 9.397, 13.078], [0.655, 8.4, 11.741], [1.997, 0.449, 17.744], [7.22, 7.36, 16.005], [1.683, 9.349, 6.138], [9.265, 6.683, 9.862], [3.358, 4.165, 8.734], [4.925, 0.256, 5.895], [8.722, 7.832, 10.896], [9.61, 0.079, 6.322], [5.833, 0.377, 8.362], [1.289, 9.865, 11.412], [0.012, 7.313, 9.014], [5.95, 8.423, 5.566], [5.747, 9.278, 8.632], [8.63, 2.355, 10.224], [10.096, 3.041, 10.358], [7.364, 8.308, 6.41], [4.172, 1.991, 11.619], [2.105, 6.207, 7.981], [9.668, 5.536, 10.922], [8.967, 1.576, 6.144], [7.487, 0.656, 13.303], [4.511, 8.769, 7.687], [5.326, 8.942, 10.198], [7.072, 8.589, 7.993], [4.584, 9.181, 6.093], [8.744, 1.003, 11.145], [2.889, 9.736, 11.585], [1.116, 0.447, 8.443], [3.092, 2.077, 12.826], [8.209, 4.13, 6.834], [3.106, 8.949, 5.415], [9.589, 6.925, 13.398], [0.563, 4.031, 12.655], [5.222, 3.147, 12.078], [5.027, 0.586, 11.727], [8.014, 2.541, 7.066], [8.266, 6.064, 8.735], [6.748, 0.29, 14.694], [0.682, 6.831, 7.61], [0.907, 7.991, 6.531], [0.525, 0.449, 12.358], [4.505, 9.57, 11.556], [1.533, 2.036, 8.428], [9.102, 0.582, 12.717], [8.243, 2.182, 8.638], [1.52, 4.851, 10.265], [2.145, 10.183, 7.45], [6.48, 2.259, 6.658], [1.837, 0.078, 16.097], [10.131, 0.107, 7.88], [10.202, 5.732, 6.954], [7.334, 3.979, 13.381], [7.892, 6.78, 6.241], [8.597, 5.654, 7.185], [3.987, 2.076, 7.468], [8.492, 9.428, 6.002], [6.243, 5.591, 11.687], [0.256, 4.338, 11.088], [3.624, 6.447, 10.114], [7.496, 3.342, 10.81], [5.31, 1.259, 7.099], [0.48, 10.253, 5.444], [3.545, 2.019, 10.134], [3.064, 2.584, 8.666], [1.11, 10.313, 9.892], [4.766, 8.373, 12.621], [2.675, 5.5, 9.301], [2.074, 6.227, 15.951], [9.64, 8.05, 12.238], [3.926, 2.507, 19.169], [6.587, 1.787, 15.384], [1.941, 9.354, 21.772], [7.241, 4.217, 16.22], [7.088, 8.85, 17.415], [1.923, 5.895, 17.641], [8.939, 9.354, 21.77], [3.717, 9.251, 18.104], [1.88, 6.908, 19.516], [3.691, 9.028, 23.584], [3.606, 5.464, 19.861], [4.389, 3.817, 15.941], [0.206, 0.557, 19.766], [1.937, 1.382, 21.57], [0.159, 4.311, 17.264], [0.263, 5.583, 19.914], [9.768, 3.998, 15.492], [5.44, 4.102, 21.77], [6.903, 2.557, 19.063], [8.941, 4.106, 21.773], [5.414, 6.735, 19.422], [8.743, 0.029, 18.051], [3.69, 1.335, 23.524], [0.189, 6.587, 23.535], [3.692, 10.467, 22.053], [9.272, 2.994, 18.187], [7.19, 6.586, 23.529], [1.941, 4.106, 21.768], [9.133, 5.533, 17.873], [7.166, 0.216, 20.044], [0.068, 8.161, 19.794], [8.153, 2.977, 14.781], [0.193, 3.776, 23.583], [9.195, 8.133, 17.582], [5.44, 7.882, 23.16], [0.189, 10.469, 22.054], [7.519, 4.262, 18.176], [7.189, 3.776, 23.585], [5.586, 5.266, 17.988], [0.189, 9.03, 23.583], [8.938, 1.382, 21.573], [5.502, 10.407, 17.886], [5.471, 1.18, 19.443], [3.766, 7.95, 19.679], [1.505, 3.157, 18.314], [8.72, 1.413, 19.394], [9.041, 6.855, 19.433], [8.939, 7.882, 23.161], [8.941, 6.633, 21.576], [3.692, 6.586, 23.532], [5.44, 2.63, 23.159], [5.438, 1.381, 21.574], [0.19, 1.336, 23.526], [2.097, 1.597, 19.425], [7.188, 9.027, 23.584], [2.069, 1.371, 15.18], [5.438, 6.629, 21.576], [7.673, 9.848, 15.636], [8.94, 2.631, 23.159], [1.939, 7.883, 23.164], [3.093, 9.541, 16.002], [7.31, 5.423, 19.913], [0.19, 5.221, 22.061], [5.441, 9.352, 21.768], [3.691, 5.22, 22.059], [7.191, 1.335, 23.531], [0.064, 9.512, 18.225], [7.191, 5.218, 22.058], [1.939, 6.633, 21.579], [1.94, 2.631, 23.156], [7.191, 10.469, 22.057], [3.69, 3.777, 23.584], [3.613, 0.1, 19.844], [0.375, 9.857, 16.115], [1.848, 8.423, 18.114], [9.346, 8.216, 15.253], [5.172, 7.888, 17.58], [0.171, 5.292, 14.142], [5.061, 6.913, 11.175], [7.182, 7.876, 19.253], [3.525, 4.199, 17.912], [4.12, 8.67, 14.541], [0.765, 6.995, 15.409], [1.67, 4.672, 15.617], [3.541, 6.758, 15.459], [4.246, 2.043, 14.765], [5.196, 10.352, 14.591], [1.112, 2.104, 13.374], [5.698, 5.74, 15.82], [9.588, 1.764, 13.809]]}, "structure_after_r2SCAN": {"cell_angstrom": [10.5, 10.5, 29.0], "elements": "Si O O O O Si Si O O O Si O Si O O Si Si O Si Si O O O O O O O Si O O Si O O O O O O O Si O Si Si O O Si O Si O O O O Si O O O O Si O O O Si O O Si O O Si O O Si Si Si O O O O Hf O O Hf Hf O O O O O Hf O O O O O Hf O O O Hf O O O O O O Hf O O Hf Hf Hf O O O O O Hf O O Hf Hf Hf O O Hf O O Hf O O O O Hf Hf O O Hf O Hf O Hf Hf O Hf Hf O O O O Dy O Mg Mg O Dy Mg O O O Dy O Mg Dy O", "tags": "111110100100100011010101010011010011110010011010100100100001111001011011112111211211121112121122212211112122121221111112222221212122112222122222111111111111111111", "positions_angstrom": [[6.593, 4.065, 11.896], [9.165, 9.456, 12.995], [0.642, 8.401, 11.691], [2.027, 0.679, 17.519], [7.231, 7.541, 15.801], [1.683, 9.349, 6.138], [9.252, 6.707, 9.842], [3.358, 4.165, 8.734], [4.925, 0.256, 5.895], [8.684, 7.875, 10.837], [9.61, 0.079, 6.322], [5.833, 0.377, 8.362], [1.33, 9.849, 11.4], [0.012, 7.313, 9.014], [5.95, 8.423, 5.566], [5.747, 9.278, 8.632], [8.656, 2.353, 10.192], [10.09, 3.091, 10.328], [7.364, 8.308, 6.41], [4.224, 1.967, 11.558], [2.105, 6.207, 7.981], [9.65, 5.58, 10.926], [8.967, 1.576, 6.144], [7.567, 0.795, 13.137], [4.511, 8.769, 7.687], [5.325, 8.913, 10.181], [7.072, 8.589, 7.993], [4.584, 9.181, 6.093], [8.861, 0.976, 11.032], [2.92, 9.682, 11.638], [1.116, 0.447, 8.443], [3.089, 2.083, 12.688], [8.209, 4.13, 6.834], [3.106, 8.949, 5.415], [9.531, 6.978, 13.326], [0.589, 4.091, 12.602], [5.282, 3.072, 12.18], [5.064, 0.563, 11.658], [8.014, 2.541, 7.066], [8.266, 6.064, 8.735], [6.839, 0.439, 14.528], [0.682, 6.831, 7.61], [0.907, 7.991, 6.531], [0.575, 0.45, 12.335], [4.539, 9.549, 11.541], [1.533, 2.036, 8.428], [9.2, 0.633, 12.618], [8.243, 2.182, 8.638], [1.499, 4.874, 10.228], [2.145, 10.183, 7.45], [6.48, 2.259, 6.658], [1.892, 0.274, 15.882], [10.131, 0.107, 7.88], [10.202, 5.732, 6.954], [7.385, 4.129, 13.333], [7.892, 6.78, 6.241], [8.597, 5.654, 7.185], [3.987, 2.076, 7.468], [8.492, 9.428, 6.002], [6.176, 5.541, 11.596], [0.24, 4.383, 11.051], [3.602, 6.451, 10.132], [7.494, 3.282, 10.821], [5.31, 1.259, 7.099], [0.48, 10.253, 5.444], [3.627, 2.005, 10.08], [3.064, 2.584, 8.666], [1.186, 10.307, 9.885], [4.867, 8.37, 12.599], [2.675, 5.5, 9.301], [2.168, 6.417, 15.738], [9.612, 8.094, 12.165], [4.015, 2.735, 18.782], [6.692, 1.924, 15.232], [2.013, 9.624, 21.491], [7.366, 4.359, 16.014], [7.09, 9.06, 17.179], [1.993, 6.146, 17.424], [9.012, 9.624, 21.489], [3.771, 9.509, 17.899], [1.947, 7.168, 19.252], [3.763, 9.298, 23.304], [3.704, 5.698, 19.569], [4.538, 3.971, 15.629], [0.288, 0.804, 19.533], [2.009, 1.652, 21.289], [0.242, 4.58, 17.121], [0.322, 5.819, 19.625], [9.884, 4.129, 15.361], [5.512, 4.373, 21.49], [6.982, 2.807, 18.801], [9.013, 4.376, 21.493], [5.449, 6.961, 19.126], [8.878, 0.356, 17.762], [3.762, 1.605, 23.244], [0.261, 6.857, 23.254], [3.764, 10.737, 21.773], [9.358, 3.304, 18.036], [7.262, 6.856, 23.249], [2.013, 4.376, 21.488], [9.172, 5.82, 17.599], [7.247, 0.461, 19.758], [0.138, 8.41, 19.554], [8.286, 3.08, 14.658], [0.265, 4.046, 23.303], [9.229, 8.402, 17.392], [5.512, 8.152, 22.88], [0.261, 10.739, 21.774], [7.581, 4.525, 17.951], [7.261, 4.046, 23.305], [5.665, 5.525, 17.64], [0.261, 9.3, 23.303], [9.01, 1.652, 21.293], [5.564, 10.659, 17.615], [5.558, 1.436, 19.154], [3.818, 8.205, 19.461], [1.591, 3.43, 18.118], [8.801, 1.681, 19.137], [9.09, 7.133, 19.16], [9.012, 8.152, 22.88], [9.013, 6.904, 21.295], [3.764, 6.856, 23.252], [5.512, 2.901, 22.879], [5.51, 1.651, 21.293], [0.262, 1.606, 23.246], [2.183, 1.864, 19.159], [7.26, 9.297, 23.304], [2.137, 1.592, 15.019], [5.51, 6.899, 21.296], [7.79, 10.016, 15.451], [9.012, 2.901, 22.879], [2.011, 8.153, 22.883], [3.163, 9.763, 15.795], [7.345, 5.688, 19.652], [0.263, 5.491, 21.78], [5.513, 9.623, 21.487], [3.763, 5.49, 21.778], [7.263, 1.605, 23.25], [0.129, 9.775, 18.001], [7.263, 5.488, 21.778], [2.011, 6.904, 21.298], [2.012, 2.901, 22.875], [7.264, 10.739, 21.776], [3.762, 4.047, 23.303], [3.701, 0.37, 19.593], [0.447, 10.035, 15.877], [1.912, 8.666, 17.87], [9.381, 8.35, 15.111], [5.199, 8.16, 17.371], [0.236, 5.422, 14.009], [5.076, 6.938, 11.116], [7.223, 8.122, 19.014], [3.613, 4.45, 17.553], [4.246, 8.769, 14.474], [0.849, 7.15, 15.188], [1.814, 4.837, 15.474], [3.65, 6.908, 15.275], [4.341, 2.158, 14.547], [5.3, 10.476, 14.442], [1.162, 2.195, 13.271], [5.868, 5.778, 15.384], [9.672, 1.84, 13.693]]}, "notes_on_the_results": {"known_limit": "Where our DFT code holds a lanthanide's 4f shell in the core, it uses pslibrary's PAW files with an added f projector. That projector was set by agreement with VASP, so a repeat in VASP isn't wholly independent. "}, "run_times": ["melt and quench of 2 cells with the learned potential PET-MAD, 64 runs (162 atoms): 2,444 to 7,464 s each on 4 vCPUs (AMD EPYC, Intel Xeon).", "r²SCAN relaxation in our DFT code, 128 runs (162 atoms): 111 to 1,557 s each on 16 vCPUs (AMD EPYC, Intel Xeon).", "HSE06 single point in our DFT code, 4 runs (162 atoms): 434 to 1,188 s each on 16 vCPUs (AMD EPYC, Intel Xeon)."]}